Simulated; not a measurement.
{"material": "amorphous P₁O₂.₁₄N₀.₂₄ on monolayer MoS₂", "family": "amorphous insulators on monolayer channels", "design": {"channel": "MoS2", "host": "P", "guest": null, "share": 0.1, "nitrogen": 0.1}, "what": "one periodic stack of amorphous P₁O₂.₁₄N₀.₂₄ and monolayer MoS₂, with two interfaces", "formula": "Mo12H8N9O83P37S24", "method": "A stack is periodic, with one perfect trigonal prismatic sheet of 12 formula units between the two faces of a film of the insulator. The film was melted and quenched alone by the learned potential PET-MAD, with every mass set to 25 u, and four hydrogens on each face, which extra anions balance (two H₂O in an oxide). Restraints kept it within 21 Å, the anions apart, and each hydrogen on an anion near its face. That potential, with D3's dispersion, laid the sheet on the film and set the stack's height. Then r²SCAN+rVV10 relaxed its atoms for up to about eight steps at Γ, and r²SCAN at one other k-point lined up the sheet and the film's middle by the potentials at their atoms. The insulator's edges are medians over 4 cells of the glass alone, which PET-MAD quenched and r²SCAN relaxed. They are from PBE0 with 1/ε∞ of exact exchange, in one snapshot of PET-MAD's zero-point and 300 K vibrations. The sheet is cut from the 2H crystal, as r²SCAN+rVV10 relaxes that. Its edges are the free sheet's in HSE06, each moved as spin–orbit coupling moves r²SCAN's. The code is our DFT code, but for the crystal, the spin–orbit shifts and the glass's ε∞, which are VASP's.", "check_against_measurements": {"summary": "This method failed its check, against 20 barriers for holes by photoemission on MoS₂ and WS₂ of one or more layers. A change of insulator was 1.31 eV off (root mean square), where 0.5 was allowed and predicting no change gives 1.28. The values were 1.0 eV off, and the worst, one each of TiO₂ and ZnO, 2.5 eV. Three changes of channel on silica were 0.95 eV off, against 0.57. Six conduction edges by internal photoemission were from 0.4 eV too low to 1.4 eV too high. These figures are from before hydrogen was tethered to the anions in the melt. The channel's gap, which the barrier for electrons subtracts, is unchecked, as are the density, the permittivity and the bonds.", "properties": {}}, "caveats": ["The barriers rest on the dipoles of the film's faces, which the potential and the assumed amount of hydrogen set, and the standard errors leave that out. The potential feels no long-range field, and nothing keeps a film unpolarised. So a stack's barriers are for the film's middle, between faces whose own can differ by 2 eV. An insulator that is grown on a sheet may meet it quite differently, and its screening of the sheet's gap isn't included.", "A stack has a gap if r²SCAN gives it over 0.3 eV at its one k-point. The others are averaged in, and the mean is unsound if they are the majority.", "By our own rule, a cell is partly crystallised if its cations' strongest Bragg peak is over half a perfect crystal's. Glassy ones have 0.15 to 0.4 of it, and some lie between.", "The hybrid's gaps of these glasses can miss those of real films by about 2 eV either way. Silica's is 9.9 eV against a measured 8.9 (Afanas'ev and Stesmans, 2000).", "The quick quench leaves defects in some films, such as molecules of water, or silicon with under four anions."], "this_stack": {"electron_barrier_ev": null, "hole_barrier_ev": null, "r2scan_gap_at_one_k_point_ev": 0.038}, "mean_of_all_stacks": {"electron_barrier_ev": null, "hole_barrier_ev": null, "percent_with_a_gap": 43.75}, "partly_crystallised": false, "strongest_bragg_peak_of_the_cations": 0.261, "closest_pair_across_without_hydrogen": {"atoms": "S–O", "angstrom": 2.81}, "hydrogens_on_no_anion": 0, "oxygens_with_two_or_more_hydrogens": 0, "quench_ps": 15.0, "structure_from_learned_potential": {"lattice_angstrom": [[11.0, 0.0, 0.0], [-5.5, 9.526, 0.0], [0.0, 0.0, 27.686]], "sites_fractional": [["Mo", 0.1701, 0.6753, 0.0578], ["S", 0.8372, 0.3405, 0.0015], ["S", 0.8379, 0.3434, 0.1144], ["Mo", 0.3369, 0.0087, 0.0566], ["S", 0.0042, 0.6747, 0.0012], ["S", 0.0034, 0.6763, 0.1136], ["Mo", 0.169, 0.1749, 0.0576], ["S", 0.838, 0.8435, 0.0008], ["S", 0.8364, 0.8394, 0.1135], ["Mo", 0.3358, 0.5087, 0.0576], ["S", 0.0024, 0.1751, 0.0019], ["S", 0.004, 0.176, 0.1144], ["Mo", 0.504, 0.8418, 0.0577], ["S", 0.1686, 0.5076, 0.0016], ["S", 0.1701, 0.5094, 0.1143], ["Mo", 0.504, 0.342, 0.0576], ["S", 0.1698, 0.0093, 0.0008], ["S", 0.1703, 0.0081, 0.1132], ["Mo", 0.6707, 0.6752, 0.0562], ["S", 0.336, 0.3424, 0.0018], ["S", 0.3367, 0.3427, 0.1132], ["Mo", 0.8381, 0.0082, 0.0584], ["S", 0.5018, 0.6748, 0.0007], ["S", 0.5045, 0.6744, 0.1127], ["Mo", 0.6714, 0.1756, 0.0583], ["S", 0.3372, 0.8412, 0.0011], ["S", 0.3372, 0.8439, 0.1131], ["Mo", 0.8379, 0.5083, 0.0573], ["S", 0.5056, 0.1768, 0.0016], ["S", 0.5022, 0.1742, 0.1134], ["Mo", 0.0035, 0.8414, 0.057], ["S", 0.6701, 0.507, 0.0007], ["S", 0.6721, 0.5109, 0.1121], ["Mo", 0.0031, 0.3417, 0.0581], ["S", 0.6738, 0.0091, 0.003], ["S", 0.6704, 0.0079, 0.1145], ["P", 0.3196, 0.6384, 0.4876], ["O", 0.6615, 0.8857, 0.8908], ["O", 0.7687, 0.18, 0.2817], ["P", 0.8135, 0.3744, 0.5903], ["O", 0.8812, 0.7601, 0.6786], ["P", 0.6522, 0.9038, 0.8362], ["O", 0.6453, 0.8381, 0.4852], ["O", 0.4019, 0.747, 0.1965], ["O", 0.3394, 0.5129, 0.807], ["O", 0.379, 0.2851, 0.8965], ["O", 0.0195, 0.6614, 0.6497], ["O", 0.0144, 0.9214, 0.3485], ["O", 0.927, 0.969, 0.727], ["P", 0.6374, 0.6738, 0.381], ["P", 0.3621, 0.1857, 0.8558], ["O", 0.0503, 0.1626, 0.8436], ["O", 0.3403, 0.3854, 0.291], ["O", 0.4337, 0.2883, 0.4244], ["O", 0.188, 0.662, 0.7848], ["O", 0.2195, 0.0368, 0.8703], ["O", 0.3832, 0.3905, 0.7388], ["P", 0.0307, 0.7783, 0.6859], ["O", 0.1828, 0.1005, 0.4025], ["P", 0.5894, 0.3157, 0.5144], ["O", 0.8629, 0.442, 0.2895], ["P", 0.1049, 0.3277, 0.4706], ["P", 0.9464, 0.5943, 0.8759], ["P", 0.5953, 0.731, 0.5222], ["P", 0.0216, 0.1379, 0.7212], ["O", 0.8975, 0.8562, 0.579], ["N", 0.4293, 0.6402, 0.7258], ["P", 0.9265, 0.2251, 0.3801], ["O", 0.3239, 0.2416, 0.8106], ["O", 0.5706, 0.9853, 0.8272], ["P", 0.4589, 0.6048, 0.8427], ["O", 0.2936, 0.1377, 0.3085], ["P", 0.0787, 0.6983, 0.7839], ["P", 0.6073, 0.4222, 0.2215], ["O", 0.2873, 0.5453, 0.333], ["O", 0.0024, 0.1389, 0.363], ["O", 0.215, 0.2807, 0.4623], ["N", 0.9468, 0.7109, 0.2951], ["O", 0.824, 0.5889, 0.8978], ["O", 0.0053, 0.6958, 0.7356], ["N", 0.3688, 0.6511, 0.4344], ["P", 0.32, 0.4967, 0.7479], ["O", 0.6904, 0.4491, 0.4773], ["O", 0.5186, 0.3188, 0.2665], ["O", 0.4277, 0.6307, 0.5257], ["O", 0.9673, 0.3335, 0.3394], ["P", 0.8938, 0.5815, 0.2606], ["O", 0.8638, 0.2402, 0.8367], ["P", 0.0733, 0.6564, 0.598], ["P", 0.9454, 0.2046, 0.5662], ["P", 0.3672, 0.4632, 0.3397], ["P", 0.7429, 0.6078, 0.478], ["O", 0.8428, 0.2701, 0.5594], ["O", 0.4652, 0.3232, 0.5285], ["O", 0.1835, 0.4748, 0.4945], ["O", 0.3943, 0.1636, 0.7327], ["O", 0.0177, 0.3577, 0.2489], ["O", 0.2875, 0.2259, 0.2227], ["O", 0.6034, 0.9153, 0.7392], ["O", 0.3343, 0.8909, 0.8638], ["O", 0.9598, 0.5253, 0.5736], ["P", 0.7958, 0.8979, 0.5928], ["P", 0.1927, 0.8872, 0.8577], ["O", 0.6367, 0.7681, 0.2209], ["O", 0.6504, 0.3428, 0.1896], ["P", 0.4633, 0.8021, 0.4087], ["N", 0.2707, 0.7381, 0.508], ["P", 0.9007, 0.318, 0.2822], ["O", 0.4692, 0.7431, 0.2843], ["O", 0.6703, 0.6302, 0.4301], ["P", 0.9246, 0.7488, 0.3468], ["P", 0.5636, 0.7682, 0.7454], ["P", 0.3229, 0.2324, 0.7519], ["O", 0.8904, 0.7035, 0.4855], ["O", 0.701, 0.39, 0.5644], ["N", 0.7707, 0.9113, 0.6492], ["O", 0.0408, 0.3349, 0.4224], ["O", 0.8013, 0.9933, 0.8157], ["O", 0.9464, 0.6197, 0.817], ["O", 0.5216, 0.4845, 0.2029], ["O", 0.9417, 0.6815, 0.3895], ["O", 0.5979, 0.7907, 0.3874], ["O", 0.6973, 0.7511, 0.7276], ["O", 0.0288, 0.1892, 0.6729], ["P", 0.4937, 0.0294, 0.8666], ["P", 0.0176, 0.0185, 0.3901], ["O", 0.4008, 0.9334, 0.5772], ["O", 0.8248, 0.0424, 0.567], ["O", 0.7353, 0.5454, 0.2493], ["O", 0.6435, 0.6192, 0.5186], ["O", 0.0038, 0.5001, 0.8836], ["O", 0.9503, 0.1844, 0.7615], ["O", 0.6043, 0.1972, 0.4991], ["P", 0.9323, 0.1559, 0.8179], ["O", 0.1429, 0.8615, 0.804], ["O", 0.2137, 0.6985, 0.2874], ["O", 0.4996, 0.9341, 0.4312], ["O", 0.1236, 0.7918, 0.5677], ["N", 0.484, 0.156, 0.8462], ["O", 0.5237, 0.5305, 0.8663], ["P", 0.2914, 0.2545, 0.4163], ["O", 0.2188, 0.6662, 0.5998], ["O", 0.1719, 0.4245, 0.736], ["O", 0.9909, 0.2241, 0.5046], ["O", 0.1531, 0.9163, 0.6835], ["P", 0.3291, 0.6995, 0.3125], ["O", 0.381, 0.7914, 0.3589], ["N", 0.9711, 0.5979, 0.2109], ["O", 0.3877, 0.6576, 0.8799], ["O", 0.2684, 0.348, 0.3773], ["P", 0.284, 0.8065, 0.5583], ["O", 0.5935, 0.9688, 0.2348], ["O", 0.7684, 0.7422, 0.3488], ["O", 0.5521, 0.0293, 0.9146], ["O", 0.7876, 0.1447, 0.4], ["N", 0.521, 0.5421, 0.3543], ["O", 0.9274, 0.9599, 0.4318], ["O", 0.813, 0.3603, 0.6424], ["O", 0.1581, 0.1536, 0.7455], ["N", 0.5727, 0.7499, 0.8097], ["O", 0.6363, 0.7912, 0.5753], ["P", 0.8138, 0.855, 0.6918], ["P", 0.5217, 0.8098, 0.23], ["P", 0.3559, 0.2512, 0.2739], ["O", 0.0846, 0.7713, 0.889], ["H", 0.3372, 0.3131, 0.2039], ["H", 0.5956, 0.6657, 0.215], ["H", 0.0764, 0.6373, 0.2159], ["H", 0.6705, 0.0481, 0.2558], ["H", 0.4149, 0.6527, 0.913], ["H", 0.9246, 0.3299, 0.8542], ["H", 0.6242, 0.9417, 0.9095], ["H", 0.4419, 0.3919, 0.8864]]}, "structure_after_r2scan": {"lattice_angstrom": [[11.0, 0.0, 0.0], [-5.5, 9.526, 0.0], [0.0, 0.0, 27.686]], "sites_fractional": [["Mo", 0.194, 0.7044, 0.0559], ["S", 0.8598, 0.37, 0.999], ["S", 0.8614, 0.3716, 0.1119], ["Mo", 0.3604, 0.0376, 0.055], ["S", 0.0277, 0.7033, 0.9991], ["S", 0.0269, 0.7048, 0.1117], ["Mo", 0.1934, 0.2043, 0.0553], ["S", 0.861, 0.8719, 0.9986], ["S", 0.8607, 0.8698, 0.1114], ["Mo", 0.3598, 0.5383, 0.056], ["S", 0.0267, 0.2041, 0.9992], ["S", 0.0275, 0.2048, 0.1119], ["Mo", 0.5273, 0.871, 0.0558], ["S", 0.1941, 0.5381, 0.9992], ["S", 0.1928, 0.5375, 0.1123], ["Mo", 0.5274, 0.3719, 0.0563], ["S", 0.1943, 0.0381, 0.9985], ["S", 0.1932, 0.0368, 0.1112], ["Mo", 0.6946, 0.7042, 0.0544], ["S", 0.3609, 0.3729, 0.0003], ["S", 0.359, 0.3708, 0.112], ["Mo", 0.8611, 0.0375, 0.0558], ["S", 0.5257, 0.7042, 0.9988], ["S", 0.5292, 0.7043, 0.1107], ["Mo", 0.6938, 0.2051, 0.056], ["S", 0.3601, 0.8698, 0.9994], ["S", 0.3609, 0.8717, 0.112], ["Mo", 0.8607, 0.5372, 0.0553], ["S", 0.5276, 0.2071, 0.9999], ["S", 0.5253, 0.203, 0.1118], ["Mo", 0.0272, 0.8707, 0.0548], ["S", 0.6933, 0.5362, 0.9989], ["S", 0.6961, 0.5396, 0.1112], ["Mo", 0.0269, 0.3711, 0.0554], ["S", 0.6952, 0.0384, 0.0005], ["S", 0.6943, 0.0379, 0.1123], ["P", 0.312, 0.6147, 0.4874], ["O", 0.6374, 0.8987, 0.8903], ["O", 0.7746, 0.1373, 0.2857], ["P", 0.8172, 0.3613, 0.5897], ["O", 0.8647, 0.7592, 0.6921], ["P", 0.6285, 0.919, 0.8361], ["O", 0.6506, 0.8169, 0.4855], ["O", 0.4029, 0.7156, 0.1975], ["O", 0.3212, 0.5226, 0.8041], ["O", 0.3482, 0.2973, 0.8946], ["O", 0.9837, 0.6778, 0.6397], ["O", 0.0312, 0.8862, 0.3592], ["O", 0.9067, 0.9806, 0.7305], ["P", 0.6389, 0.646, 0.3868], ["P", 0.3408, 0.2033, 0.8535], ["O", 0.0275, 0.1742, 0.842], ["O", 0.3522, 0.3661, 0.2908], ["O", 0.4532, 0.2824, 0.4276], ["O", 0.2028, 0.6901, 0.7869], ["O", 0.1971, 0.0526, 0.8646], ["O", 0.361, 0.4023, 0.7343], ["P", 0.019, 0.7959, 0.6787], ["O", 0.21, 0.0843, 0.4032], ["P", 0.5748, 0.287, 0.5215], ["O", 0.8405, 0.3921, 0.2999], ["P", 0.111, 0.3008, 0.4717], ["P", 0.9297, 0.6118, 0.862], ["P", 0.5906, 0.7183, 0.5249], ["P", 0.9995, 0.1483, 0.721], ["O", 0.8898, 0.8489, 0.5846], ["N", 0.4121, 0.6535, 0.7237], ["P", 0.9368, 0.1898, 0.381], ["O", 0.3095, 0.2637, 0.808], ["O", 0.5496, 0.0032, 0.8268], ["P", 0.4315, 0.6186, 0.8419], ["O", 0.2855, 0.1097, 0.3034], ["P", 0.0954, 0.7254, 0.7766], ["P", 0.6206, 0.4041, 0.2251], ["O", 0.3012, 0.5264, 0.3336], ["O", 0.0174, 0.1069, 0.3651], ["O", 0.2235, 0.2571, 0.4629], ["N", 0.9517, 0.6674, 0.31], ["O", 0.8002, 0.6021, 0.8787], ["O", 0.0541, 0.7247, 0.723], ["N", 0.368, 0.6252, 0.4352], ["P", 0.3002, 0.5098, 0.7453], ["O", 0.6931, 0.4308, 0.4908], ["O", 0.5184, 0.2855, 0.2646], ["O", 0.4226, 0.6255, 0.5283], ["O", 0.9775, 0.2968, 0.3393], ["P", 0.8845, 0.5388, 0.2753], ["O", 0.8417, 0.2537, 0.8355], ["P", 0.0387, 0.6528, 0.5908], ["P", 0.9547, 0.1986, 0.5674], ["P", 0.3793, 0.4423, 0.3396], ["P", 0.7297, 0.5849, 0.4861], ["O", 0.8654, 0.2786, 0.5546], ["O", 0.4536, 0.3022, 0.534], ["O", 0.1874, 0.448, 0.4951], ["O", 0.3712, 0.1735, 0.7314], ["O", 0.0031, 0.3442, 0.2485], ["O", 0.2928, 0.2136, 0.2194], ["O", 0.5799, 0.9279, 0.7373], ["O", 0.3189, 0.9128, 0.867], ["O", 0.915, 0.5256, 0.5675], ["P", 0.789, 0.8949, 0.5953], ["P", 0.1798, 0.9063, 0.8527], ["O", 0.6439, 0.7442, 0.2201], ["O", 0.6838, 0.3425, 0.1939], ["P", 0.4664, 0.7782, 0.4108], ["N", 0.2428, 0.7005, 0.5047], ["P", 0.8947, 0.2819, 0.2864], ["O", 0.4822, 0.7251, 0.2848], ["O", 0.6505, 0.5872, 0.4365], ["P", 0.9309, 0.7165, 0.3606], ["P", 0.5422, 0.7822, 0.7453], ["P", 0.3028, 0.2464, 0.7497], ["O", 0.875, 0.6926, 0.4904], ["O", 0.6725, 0.3317, 0.5744], ["N", 0.7585, 0.9077, 0.6512], ["O", 0.0462, 0.3035, 0.4229], ["O", 0.7766, 0.0073, 0.8146], ["O", 0.9498, 0.646, 0.8029], ["O", 0.5389, 0.4696, 0.2059], ["O", 0.945, 0.6459, 0.403], ["O", 0.6015, 0.7643, 0.3912], ["O", 0.6772, 0.7632, 0.7321], ["O", 0.0037, 0.1933, 0.672], ["P", 0.4783, 0.0517, 0.8673], ["P", 0.0421, 0.9982, 0.3963], ["O", 0.3839, 0.8933, 0.5746], ["O", 0.8221, 0.0392, 0.5691], ["O", 0.7358, 0.5194, 0.2608], ["O", 0.6292, 0.598, 0.5256], ["O", 0.9854, 0.5174, 0.8724], ["O", 0.9292, 0.1987, 0.7605], ["O", 0.5803, 0.1673, 0.5016], ["P", 0.9096, 0.1695, 0.8168], ["O", 0.1514, 0.8873, 0.7969], ["O", 0.226, 0.6787, 0.2882], ["O", 0.4993, 0.9077, 0.4344], ["O", 0.109, 0.785, 0.5584], ["N", 0.4645, 0.1751, 0.8459], ["O", 0.4963, 0.5482, 0.8679], ["P", 0.3091, 0.2399, 0.4181], ["O", 0.172, 0.6406, 0.597], ["O", 0.152, 0.44, 0.7333], ["O", 0.0004, 0.1991, 0.5068], ["O", 0.1218, 0.9404, 0.6693], ["P", 0.3422, 0.6804, 0.313], ["O", 0.3926, 0.772, 0.3596], ["N", 0.9772, 0.569, 0.2272], ["O", 0.353, 0.67, 0.8761], ["O", 0.2815, 0.3276, 0.3777], ["P", 0.2598, 0.7771, 0.5538], ["O", 0.5974, 0.9428, 0.2305], ["O", 0.7835, 0.7214, 0.3617], ["O", 0.5446, 0.0563, 0.9139], ["O", 0.7968, 0.1057, 0.3996], ["N", 0.5345, 0.5223, 0.3539], ["O", 0.9636, 0.9572, 0.441], ["O", 0.8518, 0.362, 0.6403], ["O", 0.1376, 0.1677, 0.7451], ["N", 0.5452, 0.7655, 0.8097], ["O", 0.6312, 0.787, 0.5768], ["P", 0.7982, 0.8592, 0.6966], ["P", 0.5267, 0.7822, 0.2289], ["P", 0.3564, 0.2276, 0.2708], ["O", 0.0615, 0.7862, 0.8794], ["H", 0.3482, 0.3014, 0.2013], ["H", 0.6064, 0.6414, 0.2148], ["H", 0.0791, 0.601, 0.2369], ["H", 0.676, 0.0138, 0.2518], ["H", 0.3694, 0.6609, 0.91], ["H", 0.903, 0.3492, 0.8501], ["H", 0.609, 0.9611, 0.9096], ["H", 0.4114, 0.4042, 0.8866]]}, "definitions": "The barrier for holes is the channel's valence edge less the insulator's, and that for electrons is the insulator's conduction edge less the channel's. By our own rule, the glass's valence edge passes over one filled level for every 20 anions, which in oxides usually puts it 0.2 to 0.7 eV under the highest, and with nitrogen can put it further. Its conduction edge passes over up to as many empty levels that are spread over fewer than ten atoms.", "notes_on_the_results": {"why_null": "Most of this design's stacks have no gap, so charge can cross their interfaces and pin the line-up. The mean barriers are left null, as are those of each stack with no gap."}, "run_times": ["r²SCAN and HSE06 on the channel in our DFT code, 2 runs (3 to 12 atoms): 8 to 30 s each on 16 vCPUs (AMD EPYC, Intel Xeon).", "melt, quench and vibrations of the glass with PET-MAD, 6 runs (115 atoms): 1,892 to 2,780 s each on 4 vCPUs (AMD EPYC).", "r²SCAN relaxation of the glass in our DFT code, 4 runs (115 atoms): 360 to 850 s each on 16 vCPUs (AMD EPYC, Intel Xeon).", "levels of the glass in our DFT code, once with HSE06 and twice with dielectric-dependent PBE0, 4 runs (115 atoms): 270 to 405 s each on 16 vCPUs (AMD EPYC).", "r²SCAN relaxation of the glass in our DFT code, with no result, 2 runs: 661 to 1,967 s each on 16 vCPUs (AMD EPYC).", "melt and quench of the film with PET-MAD, 16 runs (137 atoms): 954 to 2,561 s each on 4 vCPUs (AMD EPYC, Intel Xeon).", "relaxation of the sheet on the film with PET-MAD and D3, 16 runs (173 atoms): 569 to 816 s each on 4 vCPUs (AMD EPYC).", "r²SCAN+rVV10 relaxation of the stack in our DFT code, 16 runs (173 atoms): 70 to 200 s each on 16 vCPUs (AMD EPYC, Intel Xeon)."]}